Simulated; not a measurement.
{"material": "amorphous SiO₂/largely crystalline HfO₂ with an oxide layer of 50% Bi and 50% Ca", "family": "dipole layers between amorphous silica and largely crystalline hafnia", "design": {"dopant": "Ca", "codopant": "Bi", "share": 50}, "added_cations_1e14_per_cm2": {"Bi": 3.63, "Ca": 3.63}, "method": "Learned potentials made this structure. NEP89 quenched the two films, and PET-MAD relaxed them, and then, with every mass set to 25 u, melted the middle of the stack at 5000 K, held it at 3200 K for 4.5 ps, cooled it to 1400 K in 9 ps and then to 100 K, and relaxed it. r²SCAN at 500 eV (PAW, Γ point, dipole correction) then relaxed it for up to 12 steps, towards 0.12 eV/Å. Atoms tagged 0 stayed where the potentials put them, and those tagged 2 moved as one body. The undoped stacks' and crystalline oxides' values were calculated beforehand in the DFT code, with the same PAW files. A threshold shift is the vacuum step of a blank, which is the same stack with a layer of HfO₂, less this stack's.", "check_against_measurements": "This method missed its check: for six elements, differences between mean shifts were 0.32 V off, where 0.25 was allowed and predicting no change gives 0.44. That supports a large change's direction, and not its size. The other quantities are unchecked. No measured shift was compared for Bi. No measured shift was compared for Ca.", "limits": "There is no silicon channel, gate metal or fixed charge, and the layer was put at the interface by hand. The potentials have no explicit long-range electrostatics. PET-MAD's energies favour large dipoles more than r²SCAN's do, so it probably exaggerates differences between layers. The slab's free faces can set its gap. The melt's height is fixed by an assumed volume for each oxide, which the added thickness mostly repeats.", "note": "This is one small glass. Its step scatters from glass to glass by 0.6 to 1.2 V, depending on the layer, so only the mean of many is a prediction. A state's shares are as the DFT code divides it among the atoms, and another division would give other shares.", "zero_of_the_shifts": "The blank only adds HfO₂ to HfO₂, which should shift nothing, yet its vacuum step lies 0.26 ± 0.05 V from that of the stack with no layer, for an unknown cause. So the zero of these shifts is unsure by about that much, and those from the blank were mostly more negative than the measured ones.", "threshold_shift_of_all_cells_V": {"mean": -0.897, "standard_error": 0.081, "cells": 127, "mean_from_the_stack_with_no_layer": -0.626}, "r2SCAN": {"vacuum_step_hafnia_less_silica_eV": -0.887, "slab_gap_eV": 3.739, "highest_filled_state_shares": {"Si": 0.0, "O": 0.94, "Hf": 0.04, "Ca": 0.0, "Bi": 0.01}, "lowest_empty_state_shares": {"Si": 0.01, "O": 0.43, "Hf": 0.06, "Ca": 0.0, "Bi": 0.5}, "threshold_shift_V": -1.088, "largest_force_left_eV_per_angstrom": 0.09, "dopants": {"Bi": {"effective_coordination_number": 3.24, "oxygen_bond_angstrom": 2.157, "share_of_its_oxygens_on_Si": 0.54, "share_of_its_oxygens_on_Hf": 0.38}, "Ca": {"effective_coordination_number": 4.68, "oxygen_bond_angstrom": 2.324, "share_of_its_oxygens_on_Si": 0.5, "share_of_its_oxygens_on_Hf": 0.56}}, "Si_O_Si_bridges": 42, "oxygens_on_one_Si": 12, "O_O_bonds": 0}, "structure_from_the_learned_potentials": {"cell_angstrom": [10.5, 10.5, 29.0], "elements": "Si Si O O O Si O Si Si O O Si O O Si O O O O O O Si O O Si Si Si Si O O O Si O O O O Si O Si O O O O O Si O O O Si O O Si O Si O O Si O O O Si O Si O O O O O Si O Si O O O O Hf O Hf O Hf O O Hf O Hf Hf O O Hf O O O Hf O Hf O Hf O O O Hf O Hf O Hf Hf O Hf O O O O O O O O O O O O Hf O O O O Hf Hf O O Hf O O O Hf Hf Hf O Hf O O Hf O O O Ca Bi O O O O O O Bi O Ca O Bi O Bi Ca Ca O", "tags": "011011000100011110110110101111011001110111111100100100111010000011000100212111112222122221121212211111221112212111212121221212121222212221112211111111111111111111", "positions_angstrom": [[5.265, 9.789, 6.168], [7.603, 5.738, 9.229], [1.363, 3.744, 13.91], [4.364, 3.748, 6.573], [8.666, 5.166, 10.307], [2.761, 4.557, 14.106], [2.082, 4.79, 7.224], [4.171, 7.804, 8.182], [0.012, 1.104, 6.895], [3.095, 9.135, 11.848], [4.382, 6.175, 7.901], [0.307, 8.926, 5.904], [2.952, 1.602, 7.378], [10.132, 2.004, 13.001], [10.123, 8.665, 11.008], [9.477, 4.533, 13.441], [7.07, 5.395, 12.471], [5.263, 8.869, 7.546], [4.88, 1.58, 17.652], [9.936, 10.268, 11.452], [6.665, 4.502, 8.694], [2.63, 8.013, 10.778], [1.793, 2.928, 9.108], [0.81, 10.486, 6.007], [0.229, 0.494, 12.745], [8.231, 9.89, 6.14], [7.416, 1.98, 14.404], [6.43, 6.725, 11.747], [3.385, 4.435, 12.553], [1.754, 0.798, 12.314], [0.596, 0.721, 8.393], [7.984, 5.014, 13.757], [2.515, 6.4, 11.036], [3.448, 6.298, 5.532], [4.139, 8.991, 5.242], [6.849, 8.112, 12.412], [3.07, 0.263, 11.513], [6.282, 2.935, 10.902], [2.056, 1.378, 8.711], [7.294, 3.643, 14.408], [9.176, 8.356, 9.731], [7.519, 1.446, 12.893], [6.677, 6.719, 10.134], [8.074, 6.354, 14.66], [9.76, 3.989, 10.138], [4.364, 0.967, 12.052], [1.498, 8.148, 5.112], [10.365, 4.466, 8.7], [0.123, 3.546, 12.896], [6.758, 9.815, 5.482], [2.825, 8.132, 7.323], [5.632, 3.594, 9.576], [8.307, 6.558, 7.993], [2.994, 7.885, 5.715], [3.838, 8.131, 9.692], [2.783, 0.546, 9.894], [3.777, 5.436, 11.343], [8.932, 0.849, 6.532], [1.111, 8.42, 10.408], [9.318, 9.075, 5.214], [3.603, 5.219, 6.793], [0.397, 2.699, 6.785], [4.455, 2.186, 7.18], [5.073, 0.924, 6.343], [4.372, 4.488, 10.153], [9.734, 7.776, 12.305], [5.297, 2.321, 8.579], [10.45, 8.149, 7.322], [1.056, 3.74, 7.893], [4.846, 6.48, 11.943], [9.045, 8.014, 8.151], [8.076, 9.159, 7.573], [2.123, 5.668, 23.828], [0.438, 7.183, 18.034], [9.119, 5.668, 23.824], [9.092, 8.488, 18.41], [7.517, 9.99, 18.164], [3.836, 5.814, 19.705], [2.152, 7.075, 19.881], [7.452, 0.687, 19.838], [9.112, 2.858, 23.884], [2.118, 0.417, 23.834], [0.37, 1.709, 23.462], [0.374, 0.456, 21.878], [6.502, 0.695, 16.712], [9.125, 9.547, 22.364], [9.124, 0.419, 23.836], [0.369, 3.182, 22.076], [3.871, 6.957, 23.46], [5.909, 1.514, 14.923], [5.558, 7.028, 19.953], [5.62, 8.107, 23.887], [7.348, 6.01, 19.753], [5.616, 0.417, 23.82], [2.11, 8.539, 18.506], [7.378, 0.45, 21.878], [2.122, 4.295, 22.357], [1.986, 8.607, 16.375], [9.424, 8.593, 16.367], [7.403, 2.044, 18.148], [5.716, 3.271, 18.659], [7.297, 7.408, 18.167], [9.116, 4.293, 22.358], [7.357, 5.704, 21.878], [0.444, 5.791, 19.696], [3.934, 0.644, 19.729], [9.086, 9.795, 20.186], [5.614, 4.297, 22.361], [2.123, 2.86, 23.885], [9.14, 1.851, 20.084], [2.121, 8.11, 23.886], [0.367, 9.766, 18.342], [10.487, 1.924, 17.974], [5.671, 9.77, 20.105], [7.375, 8.428, 22.075], [5.624, 9.42, 16.488], [5.616, 5.665, 23.839], [9.168, 7.019, 19.847], [3.859, 0.448, 21.873], [2.129, 4.599, 20.201], [5.621, 9.539, 22.357], [5.613, 2.858, 23.885], [3.946, 7.211, 17.996], [3.872, 8.424, 22.067], [2.115, 9.863, 20.235], [3.866, 1.708, 23.454], [9.087, 3.326, 18.64], [3.868, 3.172, 22.059], [5.605, 4.533, 20.266], [7.37, 6.957, 23.462], [0.374, 8.428, 22.065], [0.375, 5.705, 21.873], [7.363, 3.178, 22.066], [0.399, 0.704, 19.726], [0.374, 6.961, 23.456], [2.122, 9.546, 22.359], [3.875, 5.701, 21.876], [5.568, 8.494, 18.435], [3.754, 9.756, 18.281], [2.572, 6.004, 14.794], [7.366, 1.711, 23.456], [9.126, 8.108, 23.888], [8.283, 1.277, 15.58], [5.622, 1.839, 20.107], [5.002, 2.736, 13.061], [0.535, 7.2, 15.863], [7.345, 4.542, 18.303], [2.265, 1.732, 19.308], [0.008, 10.064, 14.015], [1.985, 1.188, 16.18], [4.208, 4.505, 18.092], [9.071, 2.527, 10.097], [1.961, 2.817, 17.407], [3.897, 3.812, 14.966], [3.508, 10.201, 15.854], [0.351, 3.993, 11.353], [8.378, 8.392, 13.846], [0.074, 4.562, 18.12], [7.596, 1.254, 10.806], [4.349, 5.742, 16.195], [10.404, 0.264, 16.138], [9.122, 4.536, 20.259]]}, "structure_after_r2SCAN": {"cell_angstrom": [10.5, 10.5, 29.0], "elements": "Si Si O O O Si O Si Si O O Si O O Si O O O O O O Si O O Si Si Si Si O O O Si O O O O Si O Si O O O O O Si O O O Si O O Si O Si O O Si O O O Si O Si O O O O O Si O Si O O O O Hf O Hf O Hf O O Hf O Hf Hf O O Hf O O O Hf O Hf O Hf O O O Hf O Hf O Hf Hf O Hf O O O O O O O O O O O O Hf O O O O Hf Hf O O Hf O O O Hf Hf Hf O Hf O O Hf O O O Ca Bi O O O O O O Bi O Ca O Bi O Bi Ca Ca O", "tags": "011011000100011110110110101111011001110111111100100100111010000011000100212111112222122221121212211111221112212111212121221212121222212221112211111111111111111111", "positions_angstrom": [[5.265, 9.789, 6.168], [7.607, 5.737, 9.235], [1.421, 3.761, 13.884], [4.364, 3.748, 6.573], [8.67, 5.154, 10.309], [2.879, 4.469, 14.014], [2.082, 4.79, 7.224], [4.171, 7.804, 8.182], [0.012, 1.104, 6.895], [3.066, 9.124, 11.839], [4.382, 6.175, 7.901], [0.307, 8.926, 5.904], [2.952, 1.602, 7.378], [10.197, 2.003, 12.982], [10.12, 8.658, 11.004], [9.549, 4.547, 13.426], [7.123, 5.385, 12.505], [5.263, 8.869, 7.546], [5.26, 1.46, 17.54], [9.953, 10.278, 11.394], [6.665, 4.502, 8.694], [2.618, 7.989, 10.776], [1.794, 2.925, 9.108], [0.81, 10.486, 6.007], [0.298, 0.505, 12.648], [8.231, 9.89, 6.14], [7.572, 2.014, 14.311], [6.468, 6.713, 11.783], [3.45, 4.32, 12.456], [1.796, 0.871, 12.178], [0.596, 0.721, 8.393], [8.067, 5.036, 13.777], [2.536, 6.383, 11.075], [3.448, 6.298, 5.532], [4.139, 8.991, 5.242], [6.85, 8.078, 12.502], [3.11, 0.243, 11.456], [6.273, 2.946, 10.873], [2.056, 1.378, 8.711], [7.404, 3.668, 14.459], [9.171, 8.353, 9.728], [7.578, 1.61, 12.764], [6.709, 6.721, 10.164], [8.141, 6.362, 14.691], [9.764, 3.982, 10.13], [4.441, 0.873, 12.005], [1.498, 8.148, 5.112], [10.365, 4.466, 8.7], [0.177, 3.548, 12.871], [6.758, 9.815, 5.482], [2.825, 8.132, 7.323], [5.622, 3.604, 9.555], [8.307, 6.558, 7.993], [2.994, 7.885, 5.715], [3.831, 8.11, 9.695], [2.836, 0.519, 9.839], [3.806, 5.406, 11.31], [8.932, 0.849, 6.532], [1.102, 8.379, 10.396], [9.318, 9.075, 5.214], [3.603, 5.219, 6.793], [0.397, 2.699, 6.785], [4.455, 2.186, 7.18], [5.073, 0.924, 6.343], [4.356, 4.506, 10.068], [9.737, 7.777, 12.302], [5.297, 2.321, 8.579], [10.45, 8.149, 7.322], [1.056, 3.74, 7.893], [4.886, 6.414, 11.946], [9.045, 8.014, 8.151], [8.076, 9.159, 7.573], [2.557, 5.594, 23.592], [0.84, 7.115, 17.771], [9.553, 5.594, 23.588], [9.502, 8.422, 18.21], [7.926, 9.92, 17.958], [4.246, 5.731, 19.47], [2.565, 7.0, 19.625], [7.885, 0.628, 19.627], [9.546, 2.785, 23.648], [2.552, 0.344, 23.598], [0.804, 1.636, 23.226], [0.808, 0.382, 21.642], [6.87, 0.6, 16.558], [9.56, 9.473, 22.128], [9.558, 0.345, 23.599], [0.803, 3.108, 21.839], [4.305, 6.884, 23.224], [6.103, 1.464, 14.844], [5.967, 6.954, 19.726], [6.055, 8.034, 23.651], [7.777, 5.938, 19.525], [6.05, 0.344, 23.584], [2.52, 8.464, 18.253], [7.813, 0.377, 21.641], [2.556, 4.222, 22.12], [2.394, 8.541, 16.121], [9.76, 8.561, 16.155], [7.807, 1.972, 17.938], [6.144, 3.202, 18.467], [7.721, 7.34, 17.968], [9.55, 4.219, 22.122], [7.791, 5.63, 21.642], [0.864, 5.713, 19.449], [4.373, 0.565, 19.484], [9.518, 9.724, 19.957], [6.048, 4.224, 22.124], [2.557, 2.786, 23.648], [9.573, 1.789, 19.86], [2.555, 8.036, 23.65], [0.784, 9.698, 18.103], [10.897, 1.846, 17.736], [6.088, 9.698, 19.866], [7.81, 8.354, 21.839], [6.055, 9.316, 16.254], [6.05, 5.592, 23.602], [9.602, 6.948, 19.626], [4.293, 0.375, 21.636], [2.557, 4.524, 19.957], [6.056, 9.465, 22.121], [6.048, 2.784, 23.648], [4.358, 7.104, 17.753], [4.306, 8.35, 21.831], [2.538, 9.779, 19.989], [4.3, 1.635, 23.218], [9.507, 3.254, 18.409], [4.302, 3.098, 21.823], [6.036, 4.471, 20.035], [7.804, 6.883, 23.226], [0.808, 8.354, 21.829], [0.81, 5.631, 21.637], [7.798, 3.104, 21.829], [0.837, 0.63, 19.497], [0.808, 6.888, 23.22], [2.557, 9.472, 22.122], [4.309, 5.627, 21.64], [5.97, 8.392, 18.22], [4.178, 9.648, 18.041], [2.836, 5.945, 14.658], [7.801, 1.638, 23.22], [9.56, 8.034, 23.651], [8.532, 1.254, 15.371], [6.061, 1.779, 19.923], [5.108, 2.638, 13.003], [0.896, 7.204, 15.586], [7.77, 4.472, 18.083], [2.683, 1.65, 19.08], [0.178, 10.023, 13.884], [2.386, 1.086, 15.948], [4.628, 4.406, 17.863], [9.08, 2.523, 10.057], [2.39, 2.728, 17.166], [3.992, 3.672, 14.857], [3.93, 10.126, 15.586], [0.375, 3.985, 11.324], [8.447, 8.396, 13.909], [0.496, 4.482, 17.88], [7.586, 1.262, 10.718], [4.672, 5.648, 15.981], [10.765, 0.243, 15.972], [9.555, 4.467, 20.022]]}, "run_times": ["melt and quench of 2 cells with the learned potential PET-MAD, 64 runs (162 atoms): 3,067 to 6,773 s each on 4 vCPUs (AMD EPYC, Intel Xeon).", "r²SCAN relaxation, 128 runs (162 atoms): 112 to 903 s each on 16 vCPUs (AMD EPYC, Intel Xeon).", "HSE06 single point, 4 runs (162 atoms): 463 to 796 s each on 16 vCPUs (AMD EPYC)."]}